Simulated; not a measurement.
{"formula": "Nb2WTe4Se2", "space_group": "R3m", "property": "orbital make-up of the electronic states", "method": {"name": "r²SCAN+rVV10, with Löwdin's projections of the states", "program": "our DFT code", "known_error": "In our tests on 61 crystals, our DFT code and VASP agreed within 0.05 eV on a centre and 1 point on a share nine times in ten, but another choice of orbitals often changes a share by 10 to 60% of itself, and typically moves a centre by 0.1 eV, or by 0.3 for an early metal's d and 0.7 for a metal's p."}, "notes": ["Our DFT code projects the states on free atoms' orbitals, made orthogonal by Löwdin's method, and our own script averages over energy, so counts and shares are approximate.", "A shell's centre is the mean energy of the middle 80% of its filled states, over all its element's atoms, and its marks are the means around their 10% and 90% points. Its count includes its share of the bonds, so a formally empty shell has one too.", "Energies are from the Fermi level, and states are counted down to −17 eV. A shell may have gaps between its marks, so its centre is a mean and needn't be a level. Weight in a distant band can pull a mark far out, and the centre too.", "Densities of states are of both spins, and are converged to about 5%, except beside narrow peaks and in dips. Those at the Fermi level are averaged over about 0.1 eV, so beside a steep edge they take in its tail.", "The rest of the states lies in shells that aren't named, such as most elements' outer s, or in no orbital, as between the atoms. Most metals' empty p shells aren't projected on, so their neighbours' counts and shares take in part of that weight.", "These states are calculated without spin–orbit coupling, which would split Se 4p, Te 5p and W 5d.", "The remaining notes are on the crystal's structure and ground state.", "r²SCAN+rVV10 can give a metal moments that are too large, or that the real one lacks, and can choose the wrong order."], "caution": "The crystal's structure or ground state is in some doubt; see the notes after the results.", "values": {"filled_shells": {"Nb 4d": {"electrons_per_atom": 4.3, "centre_eV": -2.22, "lower_mark_eV": -6.8, "upper_mark_eV": -0.4}, "W 5d": {"electrons_per_atom": 4.9, "centre_eV": -3.2, "lower_mark_eV": null, "upper_mark_eV": -1.0}, "Te 5s": {"electrons_per_atom": 1.8, "centre_eV": -11.08, "lower_mark_eV": -12.1, "upper_mark_eV": -6.8}, "Te 5p": {"electrons_per_atom": 4.1, "centre_eV": -2.75, "lower_mark_eV": -4.9, "upper_mark_eV": -0.7}, "Se 4p": {"electrons_per_atom": 4.3, "centre_eV": -3.91, "lower_mark_eV": -6.0, "upper_mark_eV": -1.8}}, "states_at_the_fermi_level_per_eV_per_atom": 0.3, "mean_states_per_eV_per_atom_in_ranges_from_the_fermi_level": {"−1.5 to 0 eV": 0.73, "−0.3 to 0 eV": 0.53, "0 to 0.3 eV": 0.29, "0 to 1.5 eV": 0.3}, "shares_at_the_fermi_level_percent": {"Nb 4d": 57, "Te 5p": 32, "W 5d": 4, "Se 4p": 2, "Te 5s": 1, "the rest": 5}, "states_at_the_fermi_level_per_eV_per_atom_of_its_element": {"Nb 4d": 0.76, "W 5d": 0.11, "Te 5s": 0.004, "Te 5p": 0.21, "Se 4p": 0.027}}, "structure": {"cell": {"a": 3.541, "c": 62.247}, "sites": [["Nb", "3a", 0, 0, 0], ["Nb", "3a", 0, 0, 0.2177], ["W", "3a", 0, 0, 0.4427], ["Te", "3a", 0, 0, 0.3031], ["Te", "3a", 0, 0, 0.3637], ["Te", "3a", 0, 0, 0.854], ["Te", "3a", 0, 0, 0.9146], ["Se", "3a", 0, 0, 0.0838], ["Se", "3a", 0, 0, 0.1348]], "relaxed_in": "r²SCAN+rVV10", "starting_structure": "a calculated one from the Alexandria database"}, "ground_state": {"method": "r²SCAN+rVV10", "program": "our DFT code", "energy_above_hull_meV_per_atom": 80, "magnetic_order": "ferrimagnetic", "kind_of_order_is_decided_in_this_method": false}, "notes_on_the_results": {"notes": ["Part of W 5d lies far down, among the s bands, which pull its lower mark down to −7.7 eV, so that isn't given as a value.", "Within 1.5 eV of the Fermi level the density of states, per eV and atom and averaged over about 0.1 eV, is highest (1.01) at −1.25 eV. Within 1.5 eV of the Fermi level it is lowest (0.14) at +1.00 eV.", "The remaining notes are on the crystal's structure and ground state.", "The crystal's relaxation began in space group P3m1 with 9 atoms in the primitive cell, and didn't keep that symmetry.", "The magnetic order is undecided, since the lowest states are too close to rank with confidence. Its opposed Nb moments are equal, as in an antiferromagnet, and it counts as ferrimagnetic only because no symmetry relates their sites."]}, "run_times": {"this_property": ["Our DFT code, r²SCAN+rVV10 single point with density of states (36 atoms, 300 k-points, 2,166-point k-mesh for the density of states, spin-polarised): 67 min on 32 vCPUs (AMD EPYC)."]}}